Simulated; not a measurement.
{"formula": "CoAs3", "space_group": "Im-3", "property": "the phonon spectrum, its stability, and the vibrational entropy and zero-point energy", "method": {"name": "harmonic phonons, starting from the crystal as relaxed in r²SCAN", "program": "dft", "settings": {"functional": "PBEsol"}, "run_in": "PBEsol", "as_run": ["The crystal was first relaxed again in that method, from 17.23 to 16.92 Å³ per atom. There it has lost its gap, so these are the phonons of another electronic state."], "by_quantity": ["standard entropy: PBEsol, harmonic, at 298 K, on the crystal relaxed again in that", "heat capacity: PBEsol, harmonic, at constant volume, at 298 K, on the crystal relaxed again in that", "highest phonon at Γ without LO–TO splitting: PBEsol, harmonic, on the crystal relaxed again in that"], "in_general": "Force constants come from frozen waves, after relaxing the crystal again if the functional is another, and the LO–TO splitting from Born charges. Anharmonicity is left out, so a structure that heat keeps stable can have imaginary modes. Soft modes depend strongly on the cell, and therefore on the functional. Nine in ten simple crystals' entropies lie within 6% of measured ones (76 tests; CRC Handbook; Robie and Hemingway, 1995). The DFT code gives the forces and Born charges. Our own scripts find the force constants and frequencies at the calculated wavevectors. phonopy interpolates between them, and the scripts sum over its modes."}, "notes": ["Dispersion: every mode's frequency in cm⁻¹ along three lines from Γ, in the reciprocal axes of the conventional cell, up to the wave that doubles the primitive cell. A point with * is interpolated."], "structure": {"cell": {"a": 8.201}, "sites": [["Co", "8c", 0.25, 0.25, 0.25], ["As", "24g", 0, 0.1507, 0.3418]], "relaxed_in": "r²SCAN", "starting_structure": "a measured one from the Crystallography Open Database"}, "values": {"has_no_imaginary_phonon_by_PBEsol": true, "lowest_optical_phonon_at_Γ_(negative_if_imaginary)_by_PBEsol_in_cm⁻¹": 118, "highest_phonon_at_Γ_without_the_LO_shift_by_PBEsol_in_cm⁻¹": 326, "lowest_phonon_among_the_waves_that_double_the_cell_(negative_if_imaginary)_by_PBEsol_in_cm⁻¹": 83, "most_imaginary_phonon_(negative_or_0_if_there_is_none)_by_PBEsol_in_cm⁻¹": 0, "top_of_the_phonon_spectrum_by_PBEsol_in_cm⁻¹": 336, "mean_phonon_frequency_by_PBEsol_in_cm⁻¹": 215, "ratio_of_the_lowest_phonon_gap's_upper_edge_to_its_lower_(1_if_there_is_no_gap)_by_PBEsol": 1, "zero-point_energy_by_PBEsol_in_meV_per_atom": 40.0, "vibrational_entropy_at_298_K_by_PBEsol_in_J/(K·mol_of_atoms)": 27.0, "harmonic_heat_capacity_at_298_K_by_PBEsol_in_J/(K·mol_of_atoms)": 22.6}, "notes_on_the_results": {"notes": ["Harmonic phonons with PBEsol, by frozen waves at 3 distinct wavevectors, interpolated by phonopy from a superlattice that is at least 14 Å across. The crystal was first relaxed again in that method, from 17.23 to 16.92 Å³ per atom. There it has lost its gap, so these are the phonons of another electronic state. The calculation is without spin, as the crystal had no moments in r²SCAN. The electrons are smeared by 0.15 eV, which weakens any anomaly that comes from the Fermi surface.", "Structure in PBEsol: {\"group\": \"Im-3\", \"cell\": {\"a\": 8.15}, \"sites\": [[\"Co\", \"8c\", 0.25, 0.25, 0.25], [\"As\", \"24g\", 0, 0.1523, 0.3409]]} Neighbours: Co has 6 As at 2.31 Å [CoAs₆ octahedron, angles 85 to 95°]. As has 2 Co at 2.31 Å and 2 As at 2.48 and 2.59 Å.", "Stability: no mode is imaginary at the wavevectors that were calculated, and the interpolation finds none between them, though it can miss a weak instability to a uniform strain.", "At Γ the optical modes are at 118 (×3), 124 (×3), 159, 164 (×3), 167 (×3), 183 (×2), 195 (×2), 207 (×3), 215, 220 (×3), 241 (×3), 255, 258 (×3), 263 (×2), 293 (×3), 302, 308 (×3), 318 (×2) and 326 (×3) cm⁻¹. The whole spectrum's top is 336 cm⁻¹.", "On the zone's boundary, where a wave doubles the cell, the lowest mode at each point is 83 cm⁻¹ at H and 84 cm⁻¹ at N. The softest has 84% of its kinetic energy on As and 16% on Co. As moves furthest.", "The spectrum has no gap wider than 6 cm⁻¹.", "The mean frequency is 215 cm⁻¹. By element it is 273 for Co and 196 for As. At 298 K the root-mean-square displacement along one axis is 0.056 Å for Co and 0.065 Å for As.", "The zero-point energy is 40.0 meV per atom, and the vibrational free energy, with it, is 1 meV per atom at 298 K, −112 at 600 K and −321 at 1000 K. At 298 K the entropy is 27.0 and the heat capacity at constant volume 22.6 J/(K·mol of atoms), which is 91% of 3R. These leave out anharmonicity, thermal expansion and the electrons' part.", "Along (ζ, 0, 0), ζ = 0: 0 (×3), 118 (×3), 124 (×3), 159, 164 (×3), 167 (×3), 183 (×2), 195 (×2), 207 (×3), 215, 220 (×3), 241 (×3), 255, 258 (×3), 263 (×2), 293 (×3), 302, 308 (×3), 318 (×2), 326 (×3); ζ = 1/2*: 65, 66, 102, 104, 109, 117, 127, 128, 128, 139, 150, 160, 162, 165, 168, 169, 186, 186, 187, 192, 202, 207, 207, 214, 217, 218, 225, 238, 238, 240, 250, 257, 258, 259, 261, 272, 290, 295, 299, 302, 309, 311, 314, 319, 322, 323, 329, 332; ζ = 1: 83 (×3), 120 (×3), 122 (×3), 134 (×3), 167 (×3), 187 (×2), 188 (×3), 205, 210 (×3), 230 (×2), 233 (×3), 237, 244 (×2), 261 (×3), 284 (×3), 288, 306 (×3), 313, 326 (×3), 333 (×2).", "Along (ζ, ζ, 0), ζ = 0: as above; ζ = 1/4*: 48, 56, 84, 110, 111, 116, 122, 126, 126, 153, 155, 158, 162, 166, 168, 170, 185, 193, 194, 198, 201, 204, 209, 210, 210, 217, 221, 229, 242, 246, 254, 256, 258, 260, 263, 265, 296, 297, 301, 302, 307, 307, 313, 315, 319, 326, 327, 330; ζ = 1/2: 84, 87, 90, 106, 106, 122, 125, 127, 130, 143, 151, 155, 166, 167, 172, 175, 179, 182, 187, 193, 204, 205 (×2), 207, 208, 216, 222, 223, 245, 245, 249, 255, 259, 262, 265, 269, 298, 299, 302, 304, 309, 310, 311, 318, 322, 324, 328, 336.", "Along (ζ, ζ, ζ), ζ = 0: as above; ζ = 1/2*: 86 (×2), 109 (×3), 126 (×3), 136 (×3), 149, 180 (×3), 182 (×2), 182, 189 (×3), 200 (×3), 215 (×3), 226 (×3), 264 (×2), 264 (×3), 266, 301 (×3), 314 (×3), 314 (×2), 316, 329 (×3); ζ = 1: 83 (×3), 120 (×3), 122 (×3), 134 (×3), 167 (×3), 187 (×2), 188 (×3), 205, 210 (×3), 230 (×2), 233 (×3), 237, 244 (×2), 261 (×3), 284 (×3), 288, 306 (×3), 313, 326 (×3), 333 (×2)."]}, "run_times": {"this_calculation": ["PBEsol single point, 3 runs (16 atoms): from 3 s (32 k-points) to 20 s (432 k-points) on 4 vCPUs (AMD EPYC), summing to 32 s.", "PBEsol single point, 23 runs: from 37 s (16 atoms, 432 k-points) to 5.2 min (32 atoms, 216 k-points) on 16 vCPUs, summing to 60 min.", "PBEsol relaxation (16 atoms, 6×6×6 k-mesh, 4 steps): 11 s on 16 vCPUs (AMD EPYC).", "phonopy, phonon spectrum and thermal properties from given force constants (16 atoms): 2 s on 4 vCPUs (AMD EPYC).", "phonopy, phonon dispersion from given force constants (16 atoms): 1 s on 4 vCPUs (AMD EPYC).", "Together these used 16 vCPU-hours."]}}